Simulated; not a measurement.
{"title": "HCl splitting its H–Cl bond, from starts over ZrCl and O, on bare monoclinic ZrO₂(-111) (after 1 HCl)", "sort": "a cation's further halogenation", "process": "chemical etching, by neutral molecules or atoms in a vacuum, with no ions, light or solvent", "equation": "*ZrCl + *O + HCl(g) → *ZrCl–Cl + *O–H, where Cl111 is shared with Zr98", "notation": "A star marks an atom that is bound to the rest of the solid, a dot a dangling bond, and (g) one molecule or atom in the gas. A cation is written with every halogen that touches it, shared ones included, and without its other anions, so that isn't its valence.", "surface": "bare monoclinic ZrO₂(-111). The surface had already been through *Zr + *O + HCl(g) → *Zr–Cl + *O–H. Each earlier step gave the lowest such product that a search found, whatever its barrier.", "molecules": ["HCl, hydrogen chloride"], "series": [{"series": "A molecule parts over two of the surface's atoms (the etchant: HCl; the proton's relay: none; the earlier steps: 1 × HCl on one cation; the atoms to which its halves are drawn: a cation and O)", "what_changes": "the surface and its site", "here": "bare monoclinic ZrO₂(-111); Zr and O"}, {"series": "A molecule parts over two of the surface's atoms (the etchant: HCl; the proton's relay: none; the surface: bare monoclinic ZrO₂(-111); the atoms to which its halves are drawn: Zr and O; the earlier steps' gas: HCl)", "what_changes": "the number of earlier steps on that atom", "here": "1"}, {"series": "A molecule parts over two of the surface's atoms (the etchant: HX; the proton's relay: none; the surface: bare monoclinic ZrO₂(-111); the earlier steps: 1 × HX on one Zr; the atoms to which its halves are drawn: Zr and O)", "what_changes": "the halogen X", "here": "Cl"}], "method": {"slab": "The slab was cut from the bulk crystal, with 3 trilayers, of which the lowest is held. Its back is bare and relaxed. For this record DFT relaxed all but the 36 held atoms of the slab's 110 (Zr₃₆HO₇₂Cl), in a periodic cell of 11.97 by 12.18 Å at 114° (1.33 nm²) that is 25 Å high.", "dft": "Plane-wave PAW DFT, with a cutoff of 540 eV (around which the plane waves fade out), the Γ point alone, Gaussian smearing of 0.01 eV and a dipole correction. Each gas is one molecule in a box, at the same cutoff. Structures were converged on r²SCAN+rVV10's own forces, to 0.03 eV/Å unless a doubt says otherwise, by our optimiser, in which a learned potential only chooses the next point. Each energy is then a single point with a search for lower electronic states, magnetic ones included. The values in HSE06-D3(BJ), rev-vdW-DF2, RPBE and ωB97M-V are such single points on r²SCAN+rVV10's structures, and not those methods' own minima or saddles. RPBE has no dispersion term, so can put a state that dispersion binds, as it does a large adsorbed molecule, far too high.", "search": "Paths were searched with the potential PET-MAD (PET-MAD-S 1.6, learned from r²SCAN without spin), with D3(BJ) added. From 7 choices of reacting atoms it relaxed 95 poses with the bonds half made, tried to climb from 7 of them to saddles, and drove the bonds from 10 other starts, and found 6 paths, repeats included. The choices were of these sorts: over two bonded atoms; over two atoms that aren't bonded. 3 of the lowest paths were then tried in DFT. The record gives one that runs downhill from the gas if there is one, and otherwise the lowest, preferring those without side reactions. A lower path, or another reaction altogether, may exist. Any barrier between the gas and the path's start wasn't searched for in DFT. Beside those counts, a second search from 28 new starts, with another learned potential, offered DFT two further paths.", "zero_point_terms": "They are harmonic, from the vibrations of 7 atoms at and around the reacting bonds, with all the others held.", "warnings": "The optimiser's points go through the program's interface for dynamics, which can warn of a trajectory's energy whenever the search jumps to an unrelated structure. A real change of electronic state at a given structure shows against its single point, and is then listed as a doubt."}, "known_errors": ["This sort of step hasn't been checked against measurements. Where 17 saddles from the same search were set against experiments, mostly for small molecules on silicon and metals, r²SCAN+rVV10's energy from the gas was off by 0.38 eV on average (70% of their mean size), and too low in 16.", "In a random 44 steps with a whole barrier, a harder search from another seed moved that by a mean 0.04 eV (3%), and lowered no highest saddle by over 0.05 eV, but in two it found only a barrier 0.3 or 0.5 eV (5 or 48%) higher. Of eight with a partial or stray path, it lowered one by 1.05 eV (75% of those barriers' mean). Of 11 with no barrier, it gave a saddle in one. ", "Energies are electronic ones, extrapolated to no smearing, with no zero-point, thermal or entropy terms and no spin–orbit coupling. They hold for this slab and coverage, and the slab's size wasn't varied for this case.", "A surface that earlier steps prepared may not be in its lowest form. "], "doubts": ["Some of these results are doubtful; see the notes after them."], "reacting_bonds": {"mechanism_searched": "The molecule's Cl goes to Zr. Its H is drawn towards O, but may end elsewhere.", "site_and_mechanism": "over two atoms that aren't bonded", "bonds_to_form": ["Zr88–Cl111"], "bonds_to_break": ["Cl111–H112"], "pairs_that_the_search_drew_together": ["O104–H112"]}, "outcome": "No saddle was found. The path rose to a shallow minimum 0.29 eV above its start. So as far as it was followed, the step needs only the rise to the path's end.", "values": [{"quantity": "rise with no saddle", "definition": "The energy of the path's end less that of the path's start. r²SCAN+rVV10 found no saddle on the way. The other methods didn't test for one.", "eV": {"r²SCAN+rVV10": 0.29, "HSE06-D3(BJ)": 0.37, "rev-vdW-DF2": 0.32, "RPBE": 0.62, "ωB97M-V": 0.25}, "agreement": "The slab's 4 methods with dispersion span 0.12 eV, or 41% of r²SCAN+rVV10's value.", "zero_point_term_to_add_eV": {"r²SCAN+rVV10": 0.0}}, {"quantity": "reaction energy", "definition": "The energy of the path's end less that of the reactants apart. It's negative where the step releases energy. The product is the minimum in which this path ends, and may not be the lowest.", "eV": {"r²SCAN+rVV10": -0.84, "HSE06-D3(BJ)": -0.87, "rev-vdW-DF2": -0.63, "RPBE": 0.11, "ωB97M-V": -0.87}, "agreement": "The slab's 4 methods with dispersion agree on the sign, and span 0.24 eV, or 29% of r²SCAN+rVV10's value. RPBE, without dispersion, has the opposite sign to r²SCAN+rVV10.", "zero_point_term_to_add_eV": {"r²SCAN+rVV10": 0.14}}, {"quantity": "reaction energy to the lowest product found", "definition": "The same equation's energy, to the lowest product found, which was built from another halogen's product of this step, and relaxed by DFT. No path to that product was calculated. This case's series take this value. Its route or site: over two bonded atoms. In it Zr88 is bonded to O96, O86, O77, O79, O101, O67, Cl109 and Cl111; O101 is bonded to H112, Zr91, Zr98 and Zr88; Cl111 is bonded to Zr88; H112 is bonded to O101. The lowest product also has Zr83–Cl109 and Zr98–Cl109 formed, which its energy includes.", "eV": {"r²SCAN+rVV10": -1.0, "HSE06-D3(BJ)": -1.04, "rev-vdW-DF2": -0.75, "RPBE": 0.01, "ωB97M-V": -0.98}, "agreement": "The slab's 4 methods with dispersion agree on the sign, and span 0.29 eV, or 29% of r²SCAN+rVV10's value."}], "states": {"about": "All of these are r²SCAN+rVV10's, unless a key names another method. An atom's number is its place in the cell, and a bonded neighbour is any atom within about 1.3 times the sum of the covalent radii, which at a saddle can be a mere contact. Energies count from the surface before the step, with any arriving gas far away. Stiff vibrations are the harmonic ones above 1300 cm⁻¹, of the atoms around the reacting bonds alone. A slab's gap and edges are those of the whole thin slab at its k-points, surface states and underside included, so they aren't the material's own. Where a molecule has no bound empty level, its LUMO is a state of its box. The dipole is the whole cell's, and is positive where its positive end is on top.", "in_order": [{"state": "the surface before the step", "is": "a minimum", "bonded_neighbours_Å": {"Zr88": "O96 2.11, O77 2.14, O79 2.14, O86 2.16, O101 2.18, O67 2.29, Cl109 2.50", "O104": "Zr92 2.07, Zr83 2.12, Zr98 2.27"}, "bader_charges_e": {"Zr88": 2.64, "O104": -1.32}, "gap_eV": {"r²SCAN+rVV10": 4.08, "HSE06-D3(BJ)": 5.1}, "band_edges_from_the_vacuum_eV": {"r²SCAN+rVV10": {"highest_filled": -7.15, "lowest_empty": -3.06}, "HSE06-D3(BJ)": {"highest_filled": -7.77, "lowest_empty": -2.67}}, "dipole_e_Å": -0.26}, {"state": "the arriving gas", "is": "a molecule of HCl", "lengths_Å": {"Cl111–H112": 1.28}, "stiff_vibrations_per_cm": [2974], "bonded_neighbours_Å": {"Cl111": "H112 1.28", "H112": "Cl111 1.28"}, "bader_charges_e": {"Cl111": -0.29, "H112": 0.29}, "homo_lumo_gap_eV": {"r²SCAN+rVV10": 7.77, "HSE06-D3(BJ)": 8.29}}, {"state": "the path's start", "is": "a minimum", "energy_eV": -1.13, "lengths_Å": {"Zr88–Cl111": 4.05, "Cl111–H112": 1.95, "O104–H112": 0.99}, "stiff_vibrations_per_cm": [3149], "bonded_neighbours_Å": {"Zr88": "O96 2.13, O86 2.16, O79 2.17, O77 2.18, O101 2.18, O67 2.29, Cl109 2.49", "O104": "H112 0.99, Zr92 2.09, Zr83 2.20", "Cl111": "Zr98 2.51", "H112": "O104 0.99"}, "bader_charges_e": {"Zr88": 2.65, "O104": -1.32, "Cl111": -0.69, "H112": 0.62, "sum over the atoms from the gas": -0.08}, "gap_eV": {"r²SCAN+rVV10": 3.89, "HSE06-D3(BJ)": 4.86}, "dipole_e_Å": -0.57, "other_bonds_since_the_reactants": "Zr98–Cl111 formed, and Zr98–O104 parted"}, {"state": "the path's end", "is": "a minimum", "energy_eV": -0.84, "lengths_Å": {"Zr88–Cl111": 2.85, "Cl111–H112": 2.12, "O104–H112": 0.97}, "stiff_vibrations_per_cm": [3615], "bonded_neighbours_Å": {"Zr88": "O96 2.10, O101 2.14, O86 2.18, O79 2.21, O77 2.26, O67 2.27, Cl109 2.79, Cl111 2.85", "O104": "H112 0.97, Zr92 2.08, Zr83 2.24", "Cl111": "Zr98 2.69, Zr88 2.85", "H112": "O104 0.97"}, "bader_charges_e": {"Zr88": 2.65, "O104": -1.32, "Cl111": -0.72, "H112": 0.62, "sum over the atoms from the gas": -0.11}, "gap_eV": {"r²SCAN+rVV10": 3.86, "HSE06-D3(BJ)": 4.86}, "dipole_e_Å": -0.27, "other_bonds_since_the_reactants": "Zr91–Cl109 and Zr98–Cl111 formed, and Zr98–O104 parted"}]}, "structures": {"about": "Positions in Å of the reacting groups and the atoms that hold them, with the vacuum along +z. The minima and saddles are r²SCAN+rVV10's. The slab is periodic in its plane, so two bonded atoms may be printed a cell apart.", "the path's start": "O67 1.68 5.72 11.31; O77 3.26 7.42 12.87; O79 2.42 3.72 12.89; Zr83 2.02 9.23 13.39; O86 0.84 7.53 13.68; Zr88 2.05 5.75 13.57; Zr92 5.21 10.80 13.63; O96 0.02 5.13 13.48; Zr98 5.23 7.06 14.11; O101 4.10 5.22 14.08; O104 3.77 9.66 14.64; Cl109 1.67 5.27 15.98; Cl111 4.35 7.47 16.42; H112 3.92 9.10 15.45", "the path's end": "O67 1.68 5.71 11.38; O77 3.28 7.51 12.75; O79 2.39 3.71 12.88; Zr83 2.03 9.27 13.39; O86 0.86 7.55 13.58; Zr88 2.12 5.77 13.61; Zr92 5.21 10.85 13.61; O96 0.12 5.19 13.89; Zr98 5.20 7.13 13.95; O101 4.20 5.30 13.72; O104 3.80 9.78 14.68; Cl109 2.64 4.16 15.81; Cl111 3.24 7.22 15.79; H112 3.81 9.24 15.49"}, "notes_on_the_results": {"doubts": ["The path's start is a minimum at -1.13 eV in r²SCAN+rVV10, in which Cl111–H112 parted already. No saddle was located for that, and the path covers only the way on from there.", "One of the potential's lowest adsorbed complexes reacted as DFT relaxed it, by this step or another, so there may be a way with no barrier."]}, "run_times": ["search for the lowest product with the learned potential PET-MAD and D3(BJ) (110 atoms): 526 s on 16 vCPUs (AMD EPYC).", "r²SCAN+rVV10 relaxation, with the learned potential PET-MAD choosing the steps, 10 runs (108 to 112 atoms): 35 to 113 s each on 16 vCPUs (AMD EPYC, AMD EPYC 9755, Intel Xeon).", "r²SCAN+rVV10 single point, with a search for lower electronic states, 12 runs (108 to 112 atoms): 66 to 203 s each on 16 vCPUs (AMD EPYC, AMD EPYC 9755, Intel Xeon).", "r²SCAN+rVV10 relaxation of a molecule in the DFT code, with the learned potential PET-MAD choosing the steps (2 atoms): 11 s on 8 vCPUs (AMD EPYC).", "r²SCAN+rVV10 single point of a molecule in the DFT code, with a search for lower electronic states (2 atoms): 15 s on 8 vCPUs (AMD EPYC).", "relaxations with the learned potential PET-MAD and D3(BJ) (110 atoms): 351 s on 8 vCPUs (AMD EPYC).", "search for the step's paths with the learned potential PET-MAD and D3(BJ) (112 atoms): 2,363 s on 16 vCPUs (Intel Xeon).", "starts for a second search with the learned potential PET-MAD and D3(BJ) (112 atoms): 510 s on 8 vCPUs (AMD EPYC).", "searches for saddles and their ends with a learned potential, and not DFT (112 atoms): 104 s on one shared H100.", "single points on a second search's paths with the learned potential PET-MAD and D3(BJ) (112 atoms): 149 s on 4 vCPUs (AMD EPYC).", "r²SCAN+rVV10 search for saddles and their ends in the DFT code, with the learned potential PET-MAD choosing the steps (112 atoms): 1,970 s on 16 vCPUs (AMD EPYC).", "rev-vdW-DF2 single point, with a search for lower electronic states, 2 runs (110 to 112 atoms): 50 to 94 s each on 16 vCPUs (AMD EPYC, AMD EPYC 9755).", "RPBE single point, with a search for lower electronic states, 2 runs (110 to 112 atoms): 37 to 63 s each on 16 vCPUs (AMD EPYC, AMD EPYC 9755).", "HSE06-D3(BJ) single point, with a search for lower electronic states (112 atoms): 16 s on one H100.", "ωB97M-V single point, with a search for lower electronic states (112 atoms): 49 s on one H100.", "rev-vdW-DF2 single point of a molecule in the DFT code, with a search for lower electronic states (2 atoms): 12 s on 8 vCPUs (AMD EPYC).", "RPBE single point of a molecule in the DFT code, with a search for lower electronic states (2 atoms): 6 s on 8 vCPUs (AMD EPYC).", "HSE06-D3(BJ) single point of a molecule in the DFT code, with a search for lower electronic states (2 atoms): 14 s on 8 vCPUs (AMD EPYC).", "ωB97M-V single point of a molecule in the DFT code, with a search for lower electronic states (2 atoms): 33 s on 8 vCPUs (AMD EPYC).", "HSE06-D3(BJ) single point, with a search for lower electronic states (110 atoms): 19 s on one H200.", "ωB97M-V single point, with a search for lower electronic states (110 atoms): 38 s on one H200.", "rev-vdW-DF2 single points on 2 structures in the DFT code, with a search for lower electronic states (112 atoms): 87 s on 16 vCPUs (AMD EPYC).", "RPBE single points on 2 structures in the DFT code, with a search for lower electronic states (112 atoms): 58 s on 16 vCPUs (AMD EPYC).", "HSE06-D3(BJ) single points on 2 structures in the DFT code, with a search for lower electronic states (112 atoms): 31 s on one H200.", "ωB97M-V single points on 2 structures in the DFT code, with a search for lower electronic states (112 atoms): 83 s on one H200.", "r²SCAN+rVV10 force constants by finite differences in the DFT code, 3 runs (110 to 112 atoms): 191 to 328 s each on 16 vCPUs (AMD EPYC).", "r²SCAN+rVV10 force constants by finite differences in the DFT code (2 atoms): 27 s on 8 vCPUs (AMD EPYC)."]}